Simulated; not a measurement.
{"formula": "Ca2HfZrO6", "space_group": "P2_1/c", "property": "relaxed structure and formation energy", "method": {"name": "r²SCAN", "program": "dft", "known_error": "On oxides and halides in our tests, it missed measured formation enthalpies by 0.07 eV per atom and volumes by 1% on average. Its competing phases and elements may have used any of our builds. Put on one zero, their energies agreed within 0.13 meV per atom in nine of ten, but about one magnetic run in fifty ended in another state."}, "notes": ["A learned potential took the relaxation's first steps, and DFT finished it. No distortion of lower symmetry was looked for, except any that an order of spins or orbitals brings, so the crystal may be unstable against one.", "The values with spin–orbit coupling rest on a further run, with no atom moved. All the others leave it out.", "The hull is built from a list of measured and predicted phases of these elements, in the same method. Most of those were relaxed by a learned potential and then loosely by DFT, which in a few left the potential's cell as it was.", "In our tests the cohesive energies of 22 transition metals missed by 0.4 eV per atom on average, and a compound carries its elements' errors in proportion.", "A label such as O1 counts that element's sites, in the structure's order.", "The formation energy is relative to fcc Ca, hcp Hf, ω-Zr (lower in r²SCAN than its usual form) and O₂ molecules.", "The gap in r²SCAN is typically 20 to 30% too narrow, by our tests."], "values": {"formation_energy_eV_per_atom": -3.624, "energy_above_hull_meV_per_atom": 0, "cohesive_energy_eV_per_atom": 6.95, "band_gap_eV": 4.77, "gap_is_direct": true, "least_direct_gap_eV": 4.77, "density_g_per_cm3": 5.79, "volume_Å3_per_atom": 12.79, "magnetic_order": "none", "formation_energy_with_spin_orbit_eV_per_atom": -3.623, "band_gap_with_spin_orbit_eV": 4.74, "least_direct_gap_with_spin_orbit_eV": 4.74, "dimensions_of_bonding": 3, "is_polar": false, "nearest_neighbours_Å": {"Hf–O": 2.08, "Zr–O": 2.1, "Ca–O": 2.33}, "neighbours": {"Ca": "8 O at 2.33 to 2.85 Å [1 more O at 3.34 Å]", "Hf": "6 O (2 at 2.08 and 4 at 2.09 Å) [HfO₆ octahedron]", "Zr": "6 O at 2.10 Å [ZrO₆ octahedron]", "O1": "1 Hf at 2.09 Å, 1 Zr at 2.10 Å (Hf–O–Zr 146°) and 3 Ca (1 at 2.36, 1 at 2.65 and 1 at 2.85 Å)", "O2": "1 Hf at 2.08 Å, 1 Zr at 2.10 Å (Hf–O–Zr 146°) and 3 Ca (1 at 2.36, 1 at 2.65 and 1 at 2.85 Å)", "O3": "1 Hf at 2.09 Å, 1 Zr at 2.10 Å and 2 Ca at 2.33 and 2.44 Å"}, "shortest_distances_of_other_pairs_Å": {"Ca–Zr": 3.27, "Ca–Hf": 3.27, "Ca–Ca": 3.9, "Hf–Zr": 3.99}, "lowest_mixture_of_other_formulas": [{"formula": "CaHfO3", "space_group": "Pnma", "share_of_atoms": 0.5, "formation_energy_eV_per_atom": -3.654, "structure_is_from": "the Materials Project"}, {"formula": "CaZrO3", "space_group": "Pnma", "share_of_atoms": 0.5, "formation_energy_eV_per_atom": -3.595, "structure_is_from": "the Materials Project"}], "energy_above_that_mixture_meV_per_atom": 0}, "structure": {"cell": {"a": 5.567, "b": 5.753, "c": 9.737, "beta": 124.85}, "sites": [["Ca", "4e", 0.2367, 0.051, 0.7501], ["Hf", "2a", 0, 0, 0], ["Zr", "2d", 0.5, 0, 0.5], ["O", "4e", 0.1407, 0.2016, 0.4436], ["O", "4e", 0.2449, 0.6998, 0.444], ["O", "4e", 0.3549, 0.0401, 0.2489]], "relaxed_in": "r²SCAN", "before_relaxation": {"source": "a calculated one from the Alexandria database", "space_group": "P2_1/c", "cell": {"a": 5.617, "b": 5.798, "c": 9.82, "beta": 124.86}, "sites": [["Ca", "4e", 0.2371, 0.0497, 0.7501], ["Hf", "2a", 0, 0, 0], ["Zr", "2d", 0.5, 0, 0.5], ["O", "4e", 0.1399, 0.2029, 0.4436], ["O", "4e", 0.2436, 0.6991, 0.4442], ["O", "4e", 0.3537, 0.04, 0.2479]]}}, "notes_on_the_results": {"notes": ["Through its 8 O, Ca shares faces with 1 Hf and 1 Zr, edges with 4 Ca, 2 Hf and 2 Zr, and corners with 6 Ca, 1 Hf and 1 Zr. Through its 6 O, Hf shares faces with 2 Ca, edges with 4 Ca, and corners with 2 Ca and 6 Zr. Through its 6 O, Zr shares faces with 2 Ca, edges with 4 Ca, and corners with 2 Ca and 6 Hf.", "Another structure of this formula, one from the Materials Project in space group Fm-3m, lies 188 meV per atom above the crystal.", "The relaxed crystal is itself among the listed phases, one from Alexandria.", "No moments survive from a start with parallel spins.", "The band gap is direct, at Γ."]}, "run_times": {"relaxation_and_ground_state": ["The learned potential PET-MAD, first guess at the structure, which DFT may not use (20 atoms): 11 s on 4 vCPUs (Intel Xeon).", "r²SCAN single point, 2 runs (20 atoms): 10 s (24 k-points) and 18 s (36 k-points, spin-polarised) on 4 vCPUs (AMD EPYC).", "r²SCAN single point (20 atoms, 150 k-points): 11 s on 16 vCPUs (AMD EPYC).", "r²SCAN relaxation (20 atoms, 36 k-points, 4 steps): 8 s on 16 vCPUs (AMD EPYC).", "r²SCAN single point with band energies (20 atoms, 36 k-points, bands at 96 k-points): 8 s on 16 vCPUs (AMD EPYC).", "r²SCAN single point with band energies (20 atoms, 36 k-points, bands at 20 k-points): 16 s on 4 vCPUs (AMD EPYC).", "r²SCAN+SOC single point with band energies (20 atoms, 24 k-points, bands at 11 k-points): 14 s on 16 vCPUs (AMD EPYC).", "Together these used 15 vCPU-minutes."]}}